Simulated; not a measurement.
{"formula": "KNa2BiBr6", "space_group": "R3", "property": "orbital make-up of the electronic states", "method": {"name": "r²SCAN+rVV10, with Löwdin's projections of the states", "program": "our DFT code", "known_error": "In our tests on 61 crystals, our DFT code and VASP agreed within 0.05 eV on a centre and 1 point on a share nine times in ten, but another choice of orbitals often changes a share by 10 to 60% of itself, and typically moves a centre by 0.1 eV, or by 0.3 for an early metal's d and 0.7 for a metal's p."}, "notes": ["Our DFT code projects the states on free atoms' orbitals, made orthogonal by Löwdin's method, and our own script averages over energy, so counts and shares are approximate.", "A shell's centre is the mean energy of the middle 80% of its filled states, over all its element's atoms, and its marks are the means around their 10% and 90% points. Its count includes its share of the bonds, so a formally empty shell has one too.", "Energies are from the valence-band top, and states are counted down to −17 eV. A shell may have gaps between its marks, so its centre is a mean and needn't be a level. Weight in a distant band can pull a mark far out, and the centre too.", "The shares of the highest filled and the lowest empty state are means over any states that are degenerate with them. Those within 0.3 eV can differ, since a flatter band nearby can outweigh that state.", "The rest of the states lies in shells that aren't named, such as most elements' outer s, or in no orbital, as between the atoms. Most metals' empty p shells aren't projected on, so their neighbours' counts and shares take in part of that weight.", "These states are calculated without spin–orbit coupling, which would split Bi 6p and Br 4p.", "The remaining notes are on the crystal's structure and ground state.", "Without spin–orbit coupling, the gap in r²SCAN+rVV10 of a compound of Pb, Bi or Po can be far wider than the real one, as it is in PbTe and Bi₂Te₃.", "With spin–orbit coupling a gap in r²SCAN+rVV10 is usually too narrow, so it needn't be nearer the real one than the gap without."], "structure": {"cell": {"a": 7.488, "c": 20.252}, "sites": [["K", "3a", 0, 0, 0], ["Na", "3a", 0, 0, 0.1962], ["Na", "3a", 0, 0, 0.7116], ["Bi", "3a", 0, 0, 0.5185], ["Br", "9b", 0.0064, 0.3456, 0.7789], ["Br", "9b", 0.0685, 0.717, 0.2751]], "relaxed_in": "r²SCAN+rVV10", "starting_structure": "a calculated one from the Alexandria database"}, "values": {"filled_shells": {"K 3p": {"electrons_per_atom": 6.0, "centre_eV": -11.86, "lower_mark_eV": -11.9, "upper_mark_eV": -11.8}, "Bi 6s": {"electrons_per_atom": 2.0, "centre_eV": -9.11, "lower_mark_eV": -12.2, "upper_mark_eV": -2.9}, "Bi 6p": {"electrons_per_atom": 2.0, "centre_eV": null, "lower_mark_eV": null, "upper_mark_eV": -2.5}, "Br 4p": {"electrons_per_atom": 5.6, "centre_eV": -1.13, "lower_mark_eV": -2.6, "upper_mark_eV": -0.4}}, "shares_within_0.3_eV_of_the_valence_band_top_percent": {"Br 4p": 89, "Bi 6s": 10, "the rest": 1}, "shares_within_0.3_eV_of_the_conduction_band_bottom_percent": {"Bi 6p": 60, "Br 4p": 27, "the rest": 13}, "shares_of_the_highest_filled_state_percent": {"Br 4p": 90, "Bi 6s": 9, "the rest": 1}, "shares_of_the_lowest_empty_state_percent": {"Bi 6p": 56, "Br 4p": 24, "the rest": 20}}, "ground_state": {"method": "r²SCAN+rVV10", "program": "our DFT code", "energy_above_hull_meV_per_atom": 27, "magnetic_order": "none"}, "notes_on_the_results": {"notes": ["Part of Bi 6p lies far down, among the s bands, which pull its lower mark down to −11.8 eV, and can pull its centre too, which comes out at −3.52 eV, so neither is given as a value.", "The highest energy at which K 3p holds most of the states is −11.83 eV, and the next band begins 2.40 eV above that."]}, "run_times": {"this_property": ["Our DFT code, r²SCAN+rVV10 single point with density of states (10 atoms, 4×4×4 k-mesh, 9×9×9 k-mesh for the density of states): 16 s on 16 vCPUs (AMD EPYC)."]}}